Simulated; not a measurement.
{"formula": "GdCu2Ge2", "space_group": "I4/mmm", "property": "plasma frequency and Fermi velocity", "method": {"name": "r²SCAN", "program": "The DFT code and BoltzTraP2 26.3.1", "known_error": "In our tests on 28 metals, its plasma frequencies missed the measured ones by 13% in the median and were mostly too high, most of all in the magnets Fe and FeSn, at 1.7 and 2.6 times the measured."}, "notes": ["BoltzTraP2 interpolated the bands from 988 irreducible k-points. The sums over the Fermi surface are at 300 K, without spin–orbit coupling. The plasma frequency is Drude's, unscreened. All electrons are taken to have one mean free path λ, which isn't calculated. Correlations that make electrons heavier are left out.", "These are the figures of the magnetic order that is given, and can change much with that order.", "The remaining notes are on the crystal's structure and ground state.", "r²SCAN can choose the wrong magnetic order in a metal."], "caution": "The crystal's structure or ground state is in some doubt; see the notes after the results.", "structure": {"cell": {"a": 4.063, "c": 10.226}, "sites": [["Gd", "2a", 0, 0, 0], ["Cu", "4d", 0, 0.5, 0.25], ["Ge", "4e", 0, 0, 0.3793]], "relaxed_in": "r²SCAN", "starting_structure": "a calculated one from the Open Quantum Materials Database"}, "values": {"plasma_frequency_eV": 4.51, "rms_fermi_velocity_1e5_m_per_s": 7.38, "resistivity_times_mean_free_path_1e-16_ohm_m2": 18.8, "lowest_plasma_frequency_eV": 4.29, "highest_plasma_frequency_eV": 4.61, "resistivity_times_mean_free_path_along_best_axis_1e-16_ohm_m2": 18.1, "resistivity_times_mean_free_path_along_worst_axis_1e-16_ohm_m2": 19.1}, "measured": ["Measured: plasma energy 3.36 eV (in the basal plane, 13 K, Drude-Lorentz fit of reflectivity).", "Measured: plasma energy 3.34 eV (in the basal plane, 295 K, Drude-Lorentz fit of reflectivity)."], "ground_state": {"method": "r²SCAN", "program": "dft", "energy_above_hull_meV_per_atom": 0, "magnetic_order": "antiferromagnetic"}, "notes_on_the_results": {"notes": ["The plasma frequency is 4.61 eV in the ab plane and 4.29 along c, with a root mean square of 4.51. On their own k-mesh, these sums have 0.24 states per eV and atom at the Fermi level.", "The resistivity times λ is 19.1 × 10⁻¹⁶ Ω m² in the ab plane and 18.1 along c, with a harmonic mean of 18.8.", "The remaining notes are on the crystal's structure and ground state.", "Learned potentials relaxed some other structures of this formula and put them higher, and DFT didn't calculate them, so one may still be lower."]}, "run_times": {"this_property": ["r²SCAN single point with band energies, 6 runs (10 atoms, 576 k-points, spin-polarised): from 28 s (bands at 134 k-points) to 41 s (bands at 320 k-points) on 16 vCPUs (AMD EPYC), summing to 3.3 min.", "BoltzTraP2, band interpolation and Boltzmann transport, 3 runs (10 atoms): from 16 s (8 bands, 134 irreducible k-points) to 18 s (10 bands, 988 irreducible k-points) on 4 vCPUs (AMD EPYC), summing to 51 s.", "Together these used 56 vCPU-minutes."]}}